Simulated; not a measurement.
{"formula": "La2Ru2Si2C", "space_group": "C2/m", "property": "relaxed structure and formation energy", "method": {"name": "r²SCAN", "program": "dft", "known_error": "On alloys and other crystals with few anions or none in our tests, it missed measured formation enthalpies by 0.05 eV per atom and volumes by 1.5% on average. Its competing phases and elements may have used one too. Put on one zero, their energies agreed within 0.13 meV per atom in nine of ten, but about one magnetic run in fifty ended in another state."}, "notes": ["A learned potential took the relaxation's first steps, and DFT finished it. No distortion of lower symmetry was looked for, except any that an order of spins or orbitals brings, so the crystal may be unstable against one.", "The hull is built from a list of measured and predicted phases of these elements, in the same method. Most of those were relaxed by a learned potential and then loosely by DFT, which in a few left the potential's cell as it was.", "In our tests the cohesive energies of 22 transition metals missed by 0.4 eV per atom on average, and a compound carries its elements' errors in proportion.", "The states at the Fermi level are averaged over about 0.1 eV.", "Our list of phases has no other structure of this formula, so none was compared."], "values": {"formation_energy_eV_per_atom": -0.784, "energy_above_hull_meV_per_atom": 0, "cohesive_energy_eV_per_atom": 6.13, "band_gap_eV": 0.0, "states_at_fermi_level_per_eV_per_atom": 0.38, "unenhanced_sommerfeld_coefficient_mJ_per_K2_per_mol_of_atoms": 0.9, "density_g_per_cm3": 6.76, "volume_Å3_per_atom": 19.24, "magnetic_order": "none", "dimensions_of_bonding": 3, "is_polar": false, "nearest_neighbours_Å": {"Ru–C": 1.89, "Ru–Si": 2.38, "La–C": 2.79}, "neighbours": {"La": "2 C at 2.79 Å (95° apart), 5 Si (1 at 3.14, 2 at 3.28 and 2 at 3.29 Å), 6 Ru at 3.27 to 3.52 Å and 2 La at 3.75 and 3.76 Å [1 more Si at 3.72 Å]", "Ru": "1 C at 1.89 Å, 3 Si (2 at 2.38 and 1 at 2.40 Å), 2 Ru at 3.04 Å and 6 La at 3.27 to 3.52 Å", "Si": "3 Ru (2 at 2.38 and 1 at 2.40 Å) and 5 La (1 at 3.14, 2 at 3.28 and 2 at 3.29 Å) [1 more La at 3.72 Å]", "C": "2 Ru at 1.89 Å (180° apart) and 4 La at 2.79 Å [CRu₂La₄ octahedron, angles 85 to 95°]"}, "shortest_distances_of_other_pairs_Å": {"Si–Si": 3.48}, "lowest_mixture_of_other_formulas": [{"formula": "LaRu2Si2", "space_group": "I4/mmm", "share_of_atoms": 0.408, "formation_energy_eV_per_atom": -0.944, "structure_is_from": "the Materials Project"}, {"formula": "LaRuSi", "space_group": "P4/nmm", "share_of_atoms": 0.367, "formation_energy_eV_per_atom": -0.846, "structure_is_from": "the Materials Project"}, {"formula": "La4C7", "space_group": "P2_1/c", "share_of_atoms": 0.225, "formation_energy_eV_per_atom": -0.325, "structure_is_by_analogy": true}], "energy_above_that_mixture_meV_per_atom": -15}, "structure": {"cell": {"a": 11.339, "b": 4.126, "c": 7.194, "beta": 126.85}, "sites": [["La", "4i", 0.4414, 0, 0.6942], ["Ru", "4i", 0.1936, 0, 0.0844], ["Si", "4i", 0.1839, 0, 0.7424], ["C", "2a", 0, 0, 0]], "relaxed_in": "r²SCAN", "before_relaxation": {"source": "a calculated one, made by putting other elements into a structure from the Materials Project or the Crystallography Open Database and relaxing it with the learned potential PET-OMat", "space_group": "C2/m", "cell": {"a": 11.341, "b": 4.165, "c": 7.19, "beta": 128.11}, "sites": [["La", "4i", 0.4403, 0, 0.6975], ["Ru", "4i", 0.1968, 0, 0.0887], ["Si", "4i", 0.1762, 0, 0.733], ["C", "2a", 0, 0, 0]]}}, "notes_on_the_results": {"notes": ["The formation energy is relative to double hcp La, hcp Ru, diamond Si and graphite.", "The relaxed crystal is itself among the listed phases, one from Alexandria.", "No lower state came from starting with parallel or opposed spins."]}, "run_times": {"relaxation_and_ground_state": ["The learned potential PET-MAD, first guess at the structure, which DFT may not use (7 atoms): 11 s on 4 vCPUs (Intel Xeon).", "r²SCAN single point, 8 runs (7 atoms): from 9 s (240 k-points, light settings) to 25 s (240 k-points, spin-polarised, light settings) on 4 vCPUs (AMD EPYC), summing to 2.1 min.", "r²SCAN single point, 5 runs: from 9 s to 14 s (both of those: 14 atoms, 120 k-points, spin-polarised, light settings) on 16 vCPUs (AMD EPYC), summing to 54 s.", "r²SCAN relaxation (7 atoms, 288 k-points, 6 steps): 11 s on 16 vCPUs (AMD EPYC).", "r²SCAN single point with band energies (7 atoms, 360 k-points, bands at 477 k-points): 14 s on 16 vCPUs (AMD EPYC).", "Together these used 30 vCPU-minutes."]}}